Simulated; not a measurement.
{"formula": "CrNb2S6", "space_group": "C2/m", "property": "one free layer's structure and bands, and the energy to peel it off the crystal", "method": {"name": "r²SCAN+rVV10", "program": "dft", "known_error": "Layers with moments or a Hubbard U are all but untested against measurement, and in our tests of r²SCAN+rVV10 on others its exfoliation energies lay within the wide scatter of measurements for three crystals and 35% under the one measurement for a fourth, and of gapless layers only graphene has been compared, whose work function it put 0.3 eV too low."}, "notes": ["The layer's values leave out spin–orbit coupling.", "The free layer keeps the order of spins that it has within the crystal, and no other was tried.", "r²SCAN can give a metal moments that the real one lacks, so the layer's may be false, and so may the bands that it has with them.", "The shortest contact between the crystal's layers is S–S.", "The layer was relaxed with about 14 Å of vacuum between its images, keeping its symmetry, and wasn't tested for distortions or unstable vibrations. Its cell is converged to about 0.3% by its stress, with any steps made between relaxations in fixed cells.", "The space group and the ground state are the bulk crystal's, as are the sizes of the errors in the later notes, though their warnings about the method hold for the layer too.", "The remaining notes are on the crystal's structure and ground state.", "Without a U, r²SCAN+rVV10 can turn an insulating sulfide or selenide with moments into a metal, as r²SCAN did GaV₄S₈ in our tests, though most such metals had no gap in HSE06 either.", "r²SCAN+rVV10 can give a metal moments that are too large, or that the real one lacks, and can choose the wrong order."], "caution": "Some of these results are doubtful; see the notes after them.", "values": {"exfoliation_energy_meV_per_Å2": 20.5, "exfoliation_energy_meV_per_atom": 68, "exfoliation_energy_from_a_better_stacking_meV_per_Å2": 22.3, "layer_band_gap_eV": 0.0, "layer_states_at_fermi_level_per_eV_per_atom": 0.3, "layer_work_function_eV": 5.6, "layer_magnetic_order": "ferromagnetic", "layer_net_moment_μB_per_formula_unit": 2.5, "layer_thickness_between_outermost_nuclei_Å": 2.96, "layer_strain_when_freed_percent": 0.0, "layer_spacing_in_the_crystal_Å": 6.0, "shortest_contact_between_layers_Å": 3.61}, "structure": {"free_layer": {"layer_group_in_its_standard_setting": "c2/m11", "cell": {"a": 3.391, "b": 8.922, "gamma": 100.95}, "columns": ["element", "x", "y", "height_Å", "moment_within_its_sphere_μB"], "atoms": [["Cr", 0.0, 0.0, 0.0, 2.52], ["Nb", 0.6594, 0.3187, -0.084, -0.08], ["Nb", 0.3406, 0.6813, 0.084, -0.08], ["S", 0.2239, 0.4479, -1.478, 0.0], ["S", 0.5496, 0.0993, -1.467, -0.02], ["S", 0.8916, 0.7832, -1.455, -0.01], ["S", 0.1084, 0.2168, 1.455, -0.01], ["S", 0.4504, 0.9007, 1.467, -0.02], ["S", 0.7761, 0.5521, 1.478, 0.0]], "relaxed_in": "r²SCAN+rVV10"}, "bulk_crystal": {"cell": {"a": 15.398, "b": 3.391, "c": 7.18, "beta": 107.96}, "sites": [["Cr", "2a", 0, 0, 0], ["Nb", "4i", 0.3429, 0, 0.6737], ["S", "4i", 0.1631, 0, 0.0827], ["S", "4i", 0.1685, 0, 0.5831], ["S", "4i", 0.4953, 0, 0.2339]], "relaxed_in": "r²SCAN+rVV10", "starting_structure": "a calculated one from the Alexandria database"}}, "ground_state": {"method": "r²SCAN+rVV10", "program": "dft", "energy_above_hull_meV_per_atom": 52, "magnetic_order": "ferromagnetic", "kind_of_order_is_decided_in_this_method": false}, "notes_on_the_results": {"notes": ["By an estimate from runs of rigid layers, the crystal would gain 1.8 meV/Å² by sliding its layers to another stacking.", "The remaining notes are on the crystal's structure and ground state.", "The magnetic order is undecided, since the lowest states are too close to rank with confidence."]}, "run_times": {"this_property": ["r²SCAN+rVV10 single point, 10 runs (9 atoms, spin-polarised): from 16 s (112 k-points, cell with vacuum) to 2.6 min (1,232 k-points) on 16 vCPUs (AMD EPYC), summing to 10 min.", "r²SCAN+rVV10 relaxation in a fixed cell, 3 runs (9 atoms, 112 k-points, spin-polarised, cell with vacuum, 5 steps): 18 to 46 s each on 16 vCPUs (AMD EPYC), summing to 95 s.", "r²SCAN+rVV10 single point with band energies (9 atoms, 112 k-points, bands at 157 k-points, spin-polarised, cell with vacuum): 31 s on 16 vCPUs (AMD EPYC).", "Together these used 3.3 vCPU-hours."]}}